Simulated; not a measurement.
{"formula": "Dy2O3", "space_group": "Ia-3", "property": "a dopant's or impurity's charge states, levels and formation energy", "of": {"defect": "Hf on Dy's site", "site": ["Dy", "8a", 0, 0, 0]}, "series": ["Guests on Dy's site in Dy2O3 (Ia-3)", "Hf on Dy's site in different crystals"], "results": {"r²SCAN": {"method": {"name": "r²SCAN supercell at one k-point, searched from several starting structures in PBEsol, corrected for its size, and set against HSE06's band edges, with the energies of the states that are stable or nearly so from a larger supercell of 160 atoms", "program": "VASP 6.6.1 for the supercells and the alignment of the band edges, and our DFT code for the host's permittivities, gap in HSE06 and competing phases, with our own scripts for the search, the relaxations and the size correction", "known_error": "As it's run here, against 33 measured levels of 4d and 5d metals on a site (21 in Si or Ge), this method was 0.18 eV off on average, or 14% of the gap (35% at worst), and mostly too high, where guessing mid-gap is 26% off. Any that it didn't find in the gap (5) count as at its edge. That passed our mark. As it's run here, 16 levels of single donors were 0.12 eV from measured ones on average, or 39% of their mean depth. It gave no value for 4 more, which may be the harder ones. The tests of the method as it's run here weren't blind: the calculation, and our rules for which values count, were refined after results on those cases had been seen, though nothing was fitted to them. With earlier builds and no larger supercell, a blind test missed our pass mark on 20 donors, whose depths were 0.15 eV from measured ones on average (75% of the mean depth). Formation energies were checked only for 8 interstitial 3d metals in Si, and were 0.43 eV (16%) from measured ones on average, and mostly too low.", "formation_energies": "They are VASP's, all lowered by 0.04 eV, which is our DFT code's difference from it on single points at a charge of +1, each with its own elements. That is because VASP's PAW files here are lighter. For these runs in our DFT code, VASP's structures were stretched evenly by 0.67% in length, to its own lattice for this crystal."}, "values": {"host_band_gap_in_HSE06_eV": 5.45, "stable_charges": [1, -1], "further_charges_may_be_stable": true, "transition_levels": [{"charges": "+1/-1", "above_valence_band_eV": 5.37, "below_conduction_band_eV": 0.08}], "formation_energy_with_fermi_level_at_valence_band_top_eV": {"+1": -4.26, "-1": 6.47}, "formation_energy_with_fermi_level_in_mid_gap_eV": -1.54, "growth_for_these_energies": {"favours_the_defect": "most", "chemical_potentials_from_elements_at_0_K_eV": {"Hf": -0.04, "Dy": -0.77}, "in_equilibrium_with": ["solid Hf₆O (structure by analogy)", "solid Dy₄Hf₃O₁₂ (structure by analogy)"]}}, "bader_charges": {"method": "Bader's partition of r²SCAN's density in our DFT code, on VASP's structures and spins, in units of e. They are usually much smaller than formal charges. For these runs in our DFT code, VASP's structures were stretched evenly by 0.67% in length, to its own lattice for this crystal.", "by_the_cell's_charge": {"+1": {"guest": 2.7, "atom_that_it_replaces": 2.17, "nearest_neighbours": [{"element": "O", "count": 6, "mean_charge": -1.43, "in_the_perfect_crystal": -1.44}]}, "−1": {"guest": 2.02, "atom_that_it_replaces": 2.17, "nearest_neighbours": [{"element": "O", "count": 6, "mean_charge": -1.44, "in_the_perfect_crystal": -1.44}]}}}, "second_code": {"method": "Our DFT code repeated the stable states in r²SCAN as single points on VASP's structures and spins, with its own PAW files and its own energies of the elements. It then searched each for a lower electronic state, with the spin free and the atoms held. The structures, the band edges, any change in a larger supercell and any hydrogen-like estimate are taken from the first calculation, so those aren't checked. For these runs in our DFT code, VASP's structures were stretched evenly by 0.67% in length, to its own lattice for this crystal.", "formation_energy_from_the_elements_in_mid_gap": {"VASP_eV": -0.77, "dft_eV": -0.81, "difference_as_percent": -5.2}, "search_by_charge": {"+1": "It found no state more than 0.05 eV lower.", "−1": "It found no state more than 0.05 eV lower."}}}, "HSE06": {"method": {"name": "HSE06 supercell at one k-point, with the atoms relaxed from where r²SCAN left them after a search in PBEsol, and corrected for its size, with r²SCAN's changes of energy in a larger supercell of 160 atoms", "program": "Our DFT code, after the semilocal runs in VASP 6.6.1, with our own scripts for the search, the relaxations and the size correction", "known_error": "As it's run here, against 33 measured levels of 4d and 5d metals on a site (21 in Si or Ge), this method was 0.12 eV off on average, or 10% of the gap (32% at worst), and mostly too high, where guessing mid-gap is 26% off. Any that it didn't find in the gap (6) count as at its edge. That passed our mark. As it's run here, 19 levels of single donors were 0.10 eV from measured ones on average, or 32% of their mean depth. It gave no value for 1 more, which may be the harder ones. The tests of the method as it's run here weren't blind: the calculation, and our rules for which values count, were refined after results on those cases had been seen, though nothing was fitted to them. With an earlier build of VASP, no larger supercell and the atoms held, a blind test missed our pass mark on 20 donors, whose depths were 0.13 eV from measured ones on average (59% of the mean depth)."}, "values": {"host_band_gap_eV": 5.46, "stable_charges": null, "transition_levels": [{"charges": "+1/-1", "above_valence_band_eV": null, "below_conduction_band_eV": null}]}}, "DD-RSH-CAM": {"method": {"name": "DD-RSH-CAM supercell at one k-point, with the atoms relaxed from where r²SCAN left them after a search in PBEsol, and corrected for its size, with r²SCAN's changes of energy in a larger supercell of 160 atoms", "program": "Our DFT code, after the semilocal runs in VASP 6.6.1, with our own scripts for the search, the relaxations and the size correction", "known_error": "As it's run here, against 31 measured levels of 4d and 5d metals on a site (21 in Si or Ge), this method was 0.17 eV off on average, or 13% of the gap (32% at worst), and mostly too high, where guessing mid-gap is 25% off. Any that it didn't find in the gap (6) count as at its edge. That passed our mark. It gave no value for 2 more. As it's run here, 20 levels of single donors were 0.15 eV from measured ones on average, or 50% of their mean depth, and mostly too deep. The tests of the method as it's run here weren't blind: the calculation, and our rules for which values count, were refined after results on those cases had been seen, though nothing was fitted to them. With an earlier build of VASP, no larger supercell and the atoms held, a blind test missed our pass mark on 17 donors, whose depths were 0.19 eV from measured ones on average (79% of the mean depth)."}, "values": {"host_band_gap_eV": 6.73, "stable_charges": null, "transition_levels": [{"charges": "+1/-1", "above_valence_band_eV": null, "below_conduction_band_eV": null}]}}}, "agreement": "This defect has settled charges or levels only in r²SCAN, so no other functional confirms them.", "formation_energy_from_the_elements_in_mid_gap": {"about": "The guest comes from its element at 0 K, and any atom that it replaces returns to its own, so no compound limits their chemical potentials. The Fermi level is in the middle of HSE06's gap, and each method has its own lowest charge there. The elements have r²SCAN's structures and magnetic orders in each method, but for weak moments and moves worth under 0.05 eV, and any change that r²SCAN found in a larger supercell is added in each. Unless it's noted otherwise, the r²SCAN and rev-vdW-DF2 values are VASP's, shifted by our DFT code's difference from it on single points in r²SCAN. The HSE06 value comes from the same code and supercells as its levels, with no dispersion forces. The rev-vdW-DF2 value comes from single points in VASP on r²SCAN's structures and spins, at each charge within 0.5 eV of the lowest in r²SCAN. HSE06's and rev-vdW-DF2's formation energies haven't been checked against measurements. The 4f electrons of Dy are held in the core, in the metal too, which may move all these values alike by some tenths of an eV.", "r²SCAN": {"program": "VASP, shifted towards our DFT code", "charge": 1, "energy_eV": -0.81}, "HSE06": {"no_value": "It isn't settled in this method."}, "rev-vdW-DF2": {"program": "VASP, shifted towards our DFT code", "charge": 1, "energy_eV": -0.7}, "agreement": {"on_the_sign": "they agree", "spread_eV": 0.11, "spread_as_percent_of_the_mean_size": 15}}, "explaining_quantities": {"about": "These are for the first supercell, and the charges that came out stable, except those whose energy is only an estimate. Each functional relaxes from the last one's structure, and stops once it's predicted to gain under 8 meV more (16 in r²SCAN, after its first step), so distances may be a few hundredths of an Å off its own minimum, or still the last one's. One k-point can split bonds that should be equal, by as much as 6% for a soft centre in a narrow gap, and so a splitting of that size doesn't show a real distortion. A guest's move off its site may be false too. Orbitals are Kohn–Sham ones at the supercell's one k-point, which misses the band edges, and count from that functional's own valence-band top with no correction for the cell's charge, so they aren't transition levels. The nearest atoms needn't all be bonded.", "host_band_edges_on_r²SCAN's_structure_with_the_mean_potentials_aligned": {"r²SCAN": {"valence_band_top_eV": 0.0, "conduction_band_bottom_eV": 4.52}, "HSE06": {"valence_band_top_eV": -0.75, "conduction_band_bottom_eV": 4.7}}, "host_static_permittivity_in_r²SCAN_principal_values": [12.7, 12.7, 12.7], "r²SCAN": {"moments_and_shares": "within VASP's atomic spheres", "nearest_atoms_of_the_replaced_atom_Å": {"O": [2.28, 2.28, 2.28, 2.28, 2.28, 2.28]}, "by_charge": {"+1": {"no_atom_moved_in_this_functional": true, "nearest_atoms_Å": {"O": [2.12, 2.12, 2.12, 2.12, 2.12, 2.12]}, "guest_off_its_site_Å": 0.01, "largest_move_of_a_host_atom_Å": 0.18, "the_cell's_moment_μB": 0, "highest_filled_orbital": {"eV": -0.09, "percent_on_the_guest": 0}, "lowest_empty_orbital": {"eV": 4.78, "percent_on_the_guest": 5}}, "-1": {"nearest_atoms_Å": {"O": [2.11, 2.11, 2.11, 2.27, 2.27, 2.27]}, "guest_off_its_site_Å": 0.3, "largest_move_of_a_host_atom_Å": 0.24, "the_cell's_moment_μB": 0, "highest_filled_orbital": {"eV": 3.98, "percent_on_the_guest": 24}, "lowest_empty_orbital": {"eV": 4.84, "percent_on_the_guest": 5}}}}, "HSE06": {"moments_and_shares": "Hirshfeld's and Voronoi's, in our DFT code", "nearest_atoms_of_the_replaced_atom_Å": {"O": [2.28, 2.28, 2.28, 2.28, 2.28, 2.28]}, "by_charge": {"+1": {"is_settled": false, "nearest_atoms_Å": {"O": [2.11, 2.11, 2.11, 2.11, 2.11, 2.11]}, "guest_off_its_site_Å": 0.0, "largest_move_of_a_host_atom_Å": 0.19, "the_cell's_moment_μB": 0, "highest_filled_orbital": {"eV": -0.1, "percent_on_the_guest": 0}, "lowest_empty_orbital": {"eV": 5.73, "percent_on_the_guest": 2}}, "-1": {"is_settled": false, "nearest_atoms_Å": {"O": [2.11, 2.11, 2.11, 2.27, 2.27, 2.27]}, "guest_off_its_site_Å": 0.29, "largest_move_of_a_host_atom_Å": 0.23, "the_cell's_moment_μB": 0, "highest_filled_orbital": {"eV": 4.56, "percent_on_the_guest": 21}, "lowest_empty_orbital": {"eV": 5.8, "percent_on_the_guest": 2}}}}, "DD-RSH-CAM": {"moments_and_shares": "Hirshfeld's and Voronoi's, in our DFT code", "nearest_atoms_of_the_replaced_atom_Å": {"O": [2.28, 2.28, 2.28, 2.28, 2.28, 2.28]}, "by_charge": {"+1": {"is_settled": false, "nearest_atoms_Å": {"O": [2.1, 2.1, 2.1, 2.1, 2.1, 2.1]}, "guest_off_its_site_Å": 0.01, "largest_move_of_a_host_atom_Å": 0.2, "the_cell's_moment_μB": 0, "highest_filled_orbital": {"eV": -0.1, "percent_on_the_guest": 0}, "lowest_empty_orbital": {"eV": 7.03, "percent_on_the_guest": 1}}, "-1": {"is_settled": false, "nearest_atoms_Å": {"O": [2.1, 2.1, 2.1, 2.25, 2.25, 2.25]}, "guest_off_its_site_Å": 0.28, "largest_move_of_a_host_atom_Å": 0.23, "the_cell's_moment_μB": 0, "highest_filled_orbital": {"eV": 5.16, "percent_on_the_guest": 20}, "lowest_empty_orbital": {"eV": 7.11, "percent_on_the_guest": 2}}}}}, "structure": {"host": {"relaxed_in": "r²SCAN", "relaxed_by": "VASP 6.6.1", "cell": {"a": 10.599}, "sites": [["Dy", "8a", 0, 0, 0], ["Dy", "24d", 0.2823, 0, 0.25], ["O", "48e", 0.0986, 0.1412, 0.6295]], "starting_structure": "a calculated one from the Materials Project"}, "defect_in_r²SCAN": {"supercell_vectors_Å": [[0.0, 0.0, -10.599], [0.0, 10.599, 0.0], [10.599, 0.0, 0.0]], "the_16_nearest_atoms_from_the_guest_by_charge_Å": {"+1": [["O", -0.91, 1.39, 1.31], ["O", 1.4, 1.3, -0.91], ["O", 1.3, -0.91, 1.4], ["O", -1.31, 0.9, -1.4], ["O", -1.4, -1.31, 0.9], ["O", 0.91, -1.4, -1.31], ["Dy", -2.28, -0.02, 2.64], ["Dy", -2.64, 2.28, 0.01], ["Dy", -0.02, 2.63, -2.28], ["Dy", 2.28, 0.01, -2.64], ["Dy", 2.64, -2.29, -0.02], ["Dy", 0.01, -2.64, 2.28], ["Dy", 2.99, 0.02, 2.65], ["Dy", 2.65, 2.99, 0.03], ["Dy", 0.03, 2.65, 2.99], ["Dy", -2.99, -0.03, -2.65]], "-1": [["O", -1.23, 1.27, 1.16], ["O", 1.16, -1.23, 1.27], ["O", 1.27, 1.16, -1.23], ["O", -1.45, 0.81, -1.54], ["O", 0.81, -1.54, -1.45], ["O", -1.55, -1.45, 0.81], ["Dy", 2.47, -2.46, -0.18], ["Dy", -0.18, 2.47, -2.46], ["Dy", -2.46, -0.18, 2.47], ["Dy", 2.13, -0.17, -2.82], ["Dy", -0.17, -2.81, 2.13], ["Dy", -2.82, 2.13, -0.17], ["Dy", 2.72, 0.0, 2.34], ["Dy", 2.34, 2.73, 0.0], ["Dy", 0.0, 2.34, 2.73], ["O", 3.8, 1.23, 0.78]]}}}, "notes": {"on all the methods": ["Charges from +1 to −1 were calculated, in a supercell of 80 atoms whose images lie 10.6 Å apart. There, at one mean-value k-point, away from Γ, VASP relaxed 40 defect structures with PBEsol, and then, with r²SCAN, the best at each charge that the defect held. A relaxation stops, often at its first step in the second functional, once it is predicted to gain under 4 meV more in the first or 8 meV in the second (16 after its first step), and that gain is counted. One that runs out of steps may have up to 50 meV left. The size correction (after Kumagai and Oba) uses a static permittivity of 12.7. Of the structures in PBEsol, 16 began from random distortions on the reported site, at charges of +1 and −1, and one of these came to no usable end. Where PBEsol left other forms near the best there, the lowest few were relaxed in r²SCAN too. That stage found no clearly lower state that is counted. Each of two sites of Dy had its own search through the charges. The numbers here are for the site Dy1, on which the defect costs least in PBEsol at a charge of +1.", "The levels on the other site are only for information, and are from r²SCAN's energies in the first supercell, counted from HSE06's valence-band top. On Dy2 it costs 0.02 eV less in mid-gap, and has (+1/−1) unsettled at 5.31 eV. So a lower state on another site may have been missed.", "Only the nearest neighbours are listed, so longer bonds may be left out.", "An element's sites are numbered in the order in which the structure lists them.", "Every value leaves out spin–orbit coupling, which in r²SCAN narrows the host's gap by 0.02 eV (0%). It is strong in the 5d shell of Hf, so any level or spin that involves that shell is less sure.", "The host was relaxed with its symmetry kept. On a coarser k-mesh that both codes took, VASP's gap with the supercell's PAW files differs from our DFT code's in HSE06 by +0.041 eV (+0.7%), and in DD-RSH-CAM by +0.044 eV (+0.7%). The conduction-band bottom is set by our DFT code's gap, so depths below it from VASP's cells would change by as much against VASP's own.", "DD-RSH-CAM's share of exact exchange comes from the electronic permittivity in r²SCAN, and wasn't made self-consistent. Fitted to the screening in the random-phase approximation on r²SCAN's bands, its inverse range is 1.41 Å⁻¹.", "The search can still miss a lower structure. In 91 settled defects of a random sample, twelve further random starting structures at each charge that they held lowered the least energy at some Fermi level by over 0.1 eV in 11, in r²SCAN's first supercell. The median of those falls was 0.4 eV (17% of the gap), and the largest 1.9 eV. Counting unstable charges too, 27 of 424 states fell by over 0.1 eV. This record's values include no such further random structures.", "Our DFT code ran the hybrids, and any G₀W₀, on VASP's lattice, where its own r²SCAN has this crystal under a pressure of 3.3 GPa. ", "To scale any error here, 0.1 eV is 1.8% of this crystal's gap in HSE06. The tests and other runs of ours that the methods' notes cite mostly used earlier builds of the programs."], "on r²SCAN": ["Aligned by the mean electrostatic potential, HSE06's valence-band top lies 0.75 eV below r²SCAN's, and its conduction-band bottom 0.18 eV above r²SCAN's, whose gap is 4.52 eV with the supercell's settings. The 4f electrons of Dy are held in the core, so any band edge, level or trapping that they would bring is left out. Unless it is said below, a deep level stays put while those edges move, so its depth changes by that edge's shift.", "With r²SCAN, VASP also relaxed the states that are stable or nearly so in a larger supercell, of 160 atoms whose images lie 15.0 Å apart, and corrected them likewise. That changed their energies by 0.00 eV at +1 and +0.04 eV at −1. The results include those changes, while the structures are the first cell's. Any other charge takes the change of the nearest one that was repeated. Counting from the valence-band top, the first cell alone gave (+1/−1) unsettled at 5.35 eV.", "The level (+1/−1) is where those two charges cross, but the charge 0 may be stable between them, since the search for a trapped electron found, as its lowest, one that has at most a quarter of its orbital on any one atom, and whose depth this method can't give. Such a carrier can still be a small polaron that one atom shares with its neighbours. By r²SCAN or r²SCAN+rVV10, with the self-interaction taken out, most that we examined had over two thirds of their orbital on seven atoms. The charge of −1 may not be stable at all, since the state at a charge of 0 may lie lower.", "At a charge of +1, it has 6 O at 2.12 Å, where Dy had 6 O at 2.28 Å. At a charge of −1, it has 6 O at 2.11 to 2.27 Å, where Dy had 6 O at 2.28 Å, and lies 0.3 Å off the site.", "Where Hf has a partly filled d or f shell, its levels are less sure, since r²SCAN misplaces such a shell.", "These further numbers aren't settled. At a charge of 0 the search for a trapped electron found one that is bound by 0.66 eV, but only 18% of it lies on its leading atom. The distortion that traps the electron costs 1.17 eV, so that its light would peak at 3.62 eV.", "O₂ is taken as no richer than at 1000 K and 1 bar, and all else is at 0 K. With the Fermi level less than 4.26 eV above the valence-band top its energy is below zero, so it would form until it had pushed the Fermi level back.", "The level (+1/−1) lies so near the conduction-band bottom that the charge −1 may not be stable. HSE06 often makes so wide a gap too narrow, by a few tenths of an eV or, in the widest, by over 2 eV, so levels may lie further from one edge or both than is given, and one just inside the true gap may be missed. The edges' error also passes into the formation energies of charged states, and of those with a shallow or localised carrier.", "The chemical potentials rest on energies at 0 K in r²SCAN, by our DFT code, of the elements, the host and any competing phases, each relaxed within its symmetry and searched for lower magnetic states in small cells. Those phases were picked from lists of known and predicted crystals by earlier calculations and learned potentials' estimates, so one may have been missed. Unmeasured cells that seem to be only the host with a little of the guest weren't counted.", "The potentials depend on a compound of which our lists have no measured structure. If it isn't really so stable, the defect would usually cost less.", "In our DFT code's runs too the 4f electrons of Dy were held in the core, which can put a potential that is counted from the metal some tenths of an eV off."], "on HSE06": ["Our DFT code then relaxed the perfect cell and two of the defect's structures in HSE06, on the same lattice. The perfect cell's atoms hardly moved. The valence-band top and the gap of 5.46 eV are HSE06's by our DFT code for the crystal's own cell, whose atoms were relaxed likewise, but on a k-mesh and with its symmetry kept. That widened the gap by 0.01 eV. The 4f electrons of Dy are held in the core, so any band edge, level or trapping that they would bring is left out.", "At each structure's end our DFT code searched for a lower electronic state, with the net spin free. The atoms were held in that search, so it can miss a state that is lower only once they have moved. For the states that count it found none more than 0.03 eV lower.", "With r²SCAN, VASP also relaxed the states that are stable or nearly so in a larger supercell, of 160 atoms whose images lie 15.0 Å apart, and corrected them likewise. That changed their energies by 0.00 eV at +1 and +0.04 eV at −1. HSE06 wasn't run in that cell, and its energies at those charges are given the same changes. Any other charge takes the change of the nearest one that was repeated.", "As the Fermi level rises through the gap, the defect's charge seems to go from +1 to −1. (+1/−1) isn't settled: at a charge of 0, the search for a trapped electron found, as its lowest, one that has at most a quarter of its orbital on any one atom, and whose depth this method can't give. Such a carrier can still be a small polaron that one atom shares with its neighbours. By r²SCAN or r²SCAN+rVV10, with the self-interaction taken out, most that we examined had over two thirds of their orbital on seven atoms. Whatever that state's energy, the charges +1 and −1 cross 5.37 eV above the valence-band top and 0.09 eV below the conduction-band bottom, so the donor level is at least that deep. The charge of −1 may not be stable at all, since the state at a charge of 0 may lie lower.", "Counting from the valence-band top, the study from r²SCAN's energies, in HSE06's gap of 5.45 eV on r²SCAN's structure, has (+1/−1) unsettled at 5.37 eV.", "At a charge of +1, it has 6 O at 2.11 Å, where Dy had 6 O at 2.28 Å. At a charge of −1, it has 6 O at 2.11 to 2.27 Å, where Dy had 6 O at 2.28 Å, and lies 0.3 Å off the site.", "The defect's own relaxation in HSE06 gained 0.01 eV at +1 and 0.01 eV at −1.", "Where Hf has a partly filled d or f shell, its levels are less sure, since its starting structures and spins come from semilocal functionals, and a hybrid too can misplace such a shell.", "HSE06 often makes so wide a gap too narrow, by a few tenths of an eV or, in the widest, by over 2 eV, so levels may lie further from one edge or both than is given, and one just inside the true gap may be missed."], "on DD-RSH-CAM": ["Our DFT code then relaxed the perfect cell and two of the defect's structures in DD-RSH-CAM, on the same lattice. The perfect cell's atoms hardly moved. The valence-band top and the gap of 6.73 eV are DD-RSH-CAM's by our DFT code for the crystal's own cell, whose atoms were relaxed likewise, but on a k-mesh and with its symmetry kept. That narrowed the gap by 0.01 eV. The 4f electrons of Dy are held in the core, so any band edge, level or trapping that they would bring is left out. DD-RSH-CAM's share of exact exchange falls from 100% at short range to 25% at long range, which is the inverse of the crystal's electronic permittivity, and is half way between at 0.3 Å.", "At each structure's end our DFT code searched for a lower electronic state, with the net spin free. The atoms were held in that search, so it can miss a state that is lower only once they have moved. For the states that count it found none more than 0.03 eV lower.", "With r²SCAN, VASP also relaxed the states that are stable or nearly so in a larger supercell, of 160 atoms whose images lie 15.0 Å apart, and corrected them likewise. That changed their energies by 0.00 eV at +1 and +0.04 eV at −1. DD-RSH-CAM wasn't run in that cell, and its energies at those charges are given the same changes. Any other charge takes the change of the nearest one that was repeated.", "As the Fermi level rises through the gap, the defect's charge seems to go from +1 to −1. (+1/−1) isn't settled: at a charge of 0, the search for a trapped electron found, as its lowest, one that has at most a quarter of its orbital on any one atom, and whose depth this method can't give. Such a carrier can still be a small polaron that one atom shares with its neighbours. By r²SCAN or r²SCAN+rVV10, with the self-interaction taken out, most that we examined had over two thirds of their orbital on seven atoms. Whatever that state's energy, the charges +1 and −1 cross 6.37 eV above the valence-band top and 0.36 eV below the conduction-band bottom, so the donor level is at least that deep. The charge of −1 may not be stable at all, since the state at a charge of 0 may lie lower.", "Counting from the valence-band top, the study from r²SCAN's energies, in HSE06's gap of 5.5 eV, has (+1/−1) unsettled at 5.37 eV.", "At a charge of +1, it has 6 O at 2.10 Å, where Dy had 6 O at 2.28 Å. At a charge of −1, it has 6 O at 2.10 to 2.25 Å, where Dy had 6 O at 2.28 Å, and lies 0.3 Å off the site.", "The defect's own relaxation in DD-RSH-CAM gained 0.01 eV at +1 and 0.01 eV at −1.", "Where Hf has a partly filled d or f shell, its levels are less sure, since its starting structures and spins come from semilocal functionals, and a hybrid too can misplace such a shell.", "In our tests on oxides of Zn, Cd or main-group metals, DD-RSH-CAM's gap was usually wider than the measured one, in nine of them by 0.7 eV on average. So this gap may be too wide, and levels may lie nearer one edge or both than is given."]}, "run_times": ["HSE06 single point, with a search for lower states, in our DFT code (80 atoms): 390 s on 8 vCPUs (AMD EPYC).", "HSE06 relaxation, with a search for lower states, in our DFT code, 3 runs (80 atoms): 262 to 1,661 s each on 8 vCPUs (AMD EPYC, Intel Xeon).", "HSE06 band edges of the host in our DFT code (40 atoms): 62 s on 16 vCPUs (AMD EPYC).", "HSE06 relaxation of the host's own cell in our DFT code (40 atoms): 125 s on 8 vCPUs (AMD EPYC).", "HSE06 band edges of the host in our DFT code (40 atoms): 200 s on 8 vCPUs (Intel Xeon).", "DD-RSH-CAM single point, with a search for lower states, in our DFT code (80 atoms): 574 s on 8 vCPUs (AMD EPYC).", "DD-RSH-CAM relaxation, with a search for lower states, in our DFT code, 3 runs (80 atoms): 232 to 4,251 s each on 8 vCPUs (AMD EPYC, Intel Xeon).", "DD-RSH-CAM band edges of the host in our DFT code (40 atoms): 78 s on 16 vCPUs (AMD EPYC).", "DD-RSH-CAM relaxation of the host's own cell in our DFT code (40 atoms): 244 s on 8 vCPUs (AMD EPYC).", "DD-RSH-CAM band edges of the host in our DFT code (40 atoms): 572 s on 8 vCPUs (Intel Xeon).", "HSE06 single point of a reference in our DFT code, 2 runs (2 atoms): 31 to 61 s each on 8 vCPUs (AMD EPYC).", "r²SCAN single point, with a search for lower states, in our DFT code, 3 runs (80 atoms): 59 to 241 s each on 8 vCPUs (AMD EPYC, Intel Xeon).", "r²SCAN single point of a reference in our DFT code, 2 runs (2 atoms): 4 to 7 s each on 8 vCPUs (AMD EPYC)."]}